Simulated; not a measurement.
{"material": "PdAs₂ on 4H-SiC(0001)", "family": "contacts to silicon carbide", "design": {"semiconductor": "4H-SiC", "face": "(0001)", "contact": "PdAs2"}, "name": "PdAs₂ on 4H-SiC(0001)", "semiconductor": "4H-SiC", "semiconductor_face": "(0001)", "contact": "PdAs2", "contact_structure": "relaxed from COD 9012346", "contact_space_group": "Pa-3", "spin": "none, so any magnetic order is left out", "terminating_element": null, "segregated_element": null, "method": "Periodic cells of alternating semiconductor and contact, each with two interfaces and its own orientation of the contact, which takes the strain. The learned potential PET-MAD chose each cell's endings and arrangement. Our DFT code then relaxed all but the semiconductor's middle in r²SCAN (PAW, 480 eV). A barrier joins r²SCAN's Fermi level to the bulk's HSE06 band edges through the electrostatic potential in that middle, with spin–orbit coupling in the valence edge. It is the named face's, and the interface energy is the mean of that face's and the opposite one's. The interface energy is against the bulk semiconductor and the strained contact, whose strain energy is the learned potential's, at the chemical potentials given, which are in the middle of any range that is left free, and against the pure element for any added atoms. That with no reservoir has each cell at the potentials that favour it least, of those that the two crystals allow. A relaxation has settled once its forces are under 0.12 eV/Å and the next step promises under 0.03 eV, or once they are under 0.35 eV/Å and two steps have gained under 0.03 eV.", "check_against_measurements": {"summary": "This method failed its comparison with measurements on such contacts. Against 8 published barriers of cleanly laid or reacted contacts on bare 6H-SiC, it was 0.39 eV off (root mean square), and 0.18 eV too high on average. Seven more, on oxygen-covered 3C-SiC, were 0.71 eV too low. Over all 15, the difference between two contacts was 0.51 eV off, which is worse than the 0.41 eV of predicting none, and had the right sign in only 12 of 23 pairs that differ by 0.2 eV or more. Most compounds, and interface energies, are unchecked. The calculated gaps are 0.11 to 0.14 eV under the measured ones in Hara's thesis (Kyoto University). So these values are this method's, and aren't known to be a real contact's.", "properties": {}}, "notes": ["on this polar face the barrier is rough, as the potential's slope in the semiconductor's middle is followed in a straight line to the face", "arsenic's chemical potential is against its layers as r²SCAN relaxed them, which lie much further apart than in grey arsenic", "every interface is clean and at 0 K; the search lets the outer 3 to 4 Å of each crystal mix, which for a reactive metal can take up most or all of the contact, as that may be only 11 Å thick", "the search is short and can miss the lowest arrangement, and the barriers have no image lowering or band bending", "the k-mesh is shifted to leave out the zone's centre, so states at a band's very edge aren't sampled; a negative barrier means that the Fermi level lies in the band, and its size is rough", "VASP supplied the band edges' small steps from the k-mesh to the true extrema, and the spin–orbit shift", "the search could add or remove outer atoms, so the element that meets the contact needn't be the one that usually ends this face"], "electron_barrier_eV": 0.91, "hole_barrier_eV": 2.23, "hse06_band_gap_eV": 3.14, "interface_energy_J_per_m2": 1.59, "interface_energy_with_no_reservoir_J_per_m2": 2.16, "values_are": "means over the cells", "cells_without_a_result": 0, "barrier_standard_error_eV": 0.19, "barrier_standard_error_is": "from these cells' scatter", "chemical_potentials_against_the_elements_eV": {"Si": -0.36, "C": -0.36, "Pd": -0.52, "As": -0.26}, "cells": [{"contact_face": "(111)", "contact_strains_percent": [-4.5, -4.5], "area_angstrom2": 57.4, "formula": "C56As30Pd19Si63", "electron_barrier_eV": 1.1, "hole_barrier_eV": 2.04, "interface_energy_J_per_m2": 1.55, "rough_electron_barrier_at_the_opposite_face_eV": 1.1, "k_mesh": [4, 4, 1], "largest_force_eV_per_angstrom": 0.096, "relaxation_settled": true, "thickest_mixed_layer_angstrom": 0.0, "contact_atoms": 49, "contact_atoms_over_3.6_angstrom_from_the_semiconductors": 34, "structure_from_the_learned_potential": {"lattice_angstrom": [[-1.538, 7.991, 0.0], [-6.152, -5.327, 0.0], [-1.613, -1.057, 37.55]], "species": ["As", "As", "As", "As", "As", "As", "As", "As", "Pd", "Pd", "Pd", "Pd", "Pd", "Pd", "Si", "Si", "Si", "Si", "Si", "Si", "Si", "C", "C", "C", "C", "C", "C", "C", "Si", "Si", "Si", "Si", "Si", "Si", "Si", "C", "C", "C", "C", "C", "C", "C", "Si", "Si", "Si", "Si", "Si", "Si", "Si", "C", "C", "C", "C", "C", "C", "C", "Si", "Si", "Si", "Si", "Si", "Si", "Si", "C", "C", "C", "C", "C", "C", "C", "Si", "Si", "Si", "Si", "Si", "Si", "Si", "C", "C", "C", "C", "C", "C", "C", "Si", "Si", "Si", "Si", "Si", "Si", "Si", "C", "C", "C", "C", "C", "C", "C", "Si", "Si", "Si", "Si", "Si", "Si", "Si", "C", "C", "C", "C", "C", "C", "C", "Si", "Si", "Si", "Si", "Si", "Si", "Si", "C", "C", "C", "C", "C", "C", "C", "Si", "Si", "Si", "Si", "Si", "Si", "Si", "As", "As", "Pd", "Pd", "As", "As", "As", "Pd", "Pd", "Pd", "As", "As", "As", "As", "As", "As", "As", "As", "As", "Pd", "Pd", "Pd", "Pd", "As", "As", "As", "As", "As", "As", "As", "As", "Pd", "Pd", "Pd", "Pd"], "cartesian_positions_angstrom": [[-6.042, 1.802, -14.952], [-3.339, 3.508, -13.976], [-1.076, 0.819, -13.946], [-6.15, -1.293, -13.879], [-4.991, -3.362, -13.403], [-3.554, 0.044, -13.188], [-2.846, 5.736, -13.08], [-5.296, 1.712, -12.629], [-3.348, -1.669, -11.415], [-3.141, 3.204, -11.353], [-7.323, 1.027, -11.208], [-6.274, -1.644, -11.153], [-1.594, 0.751, -11.183], [-6.017, 3.591, -11.089], [-1.546, -1.179, -9.792], [-1.819, 4.545, -9.777], [-6.189, -3.524, -9.797], [-4.651, -0.585, -9.75], [-4.335, 4.598, -9.758], [-3.311, 1.528, -9.719], [-5.794, 1.719, -9.64], [-6.16, -3.551, -7.917], [-1.537, -0.897, -7.904], [-1.551, 4.437, -7.897], [-4.606, 4.446, -7.885], [-4.621, -0.879, -7.872], [-3.082, 1.757, -7.857], [-6.129, 1.775, -7.813], [-6.162, -1.771, -7.271], [-6.146, 3.565, -7.256], [-1.538, 0.875, -7.264], [-3.076, -1.773, -7.247], [-1.538, 6.212, -7.245], [-3.078, 3.544, -7.24], [-4.605, 0.878, -7.17], [-1.533, 0.883, -5.367], [-3.076, 3.548, -5.353], [-6.156, -1.776, -5.371], [-1.539, 6.214, -5.355], [-3.077, -1.774, -5.356], [-4.611, 0.884, -5.312], [-6.152, 3.561, -5.363], [-6.153, -3.55, -4.726], [-1.539, 4.438, -4.723], [-4.616, -0.895, -4.714], [-6.155, 1.781, -4.718], [-1.538, -0.89, -4.722], [-3.068, 1.774, -4.714], [-4.613, 4.441, -4.722], [-6.152, -3.552, -2.836], [-1.538, 4.44, -2.836], [-4.614, -0.888, -2.836], [-6.152, 1.776, -2.836], [-1.538, -0.888, -2.836], [-3.076, 1.776, -2.836], [-4.614, 4.44, -2.836], [-4.614, -2.664, -2.205], [-6.152, 0.0, -2.205], [-3.076, 0.0, -2.205], [-4.614, 2.664, -2.205], [0.0, 0.0, -2.205], [-1.538, 2.664, -2.205], [-3.076, 5.327, -2.205], [-4.614, -2.664, -0.312], [-6.152, 0.0, -0.312], [-3.076, 0.0, -0.312], [-4.614, 2.664, -0.312], [0.0, 0.0, -0.312], [-1.538, 2.664, -0.312], [-3.076, 5.327, -0.312], [-6.152, -3.552, 0.312], [-1.538, 4.44, 0.312], [-4.614, -0.888, 0.312], [-6.152, 1.776, 0.312], [-1.538, -0.888, 0.312], [-3.076, 1.776, 0.312], [-4.614, 4.44, 0.312], [-6.152, -3.552, 2.199], [-1.538, 4.44, 2.199], [-4.614, -0.888, 2.199], [-6.152, 1.776, 2.199], [-1.538, -0.888, 2.199], [-3.076, 1.776, 2.199], [-4.614, 4.44, 2.199], [-1.538, 0.888, 2.83], [-3.076, 3.552, 2.83], [-6.152, -1.776, 2.83], [-1.538, 6.215, 2.83], [-3.076, -1.776, 2.83], [-4.614, 0.888, 2.83], [-6.152, 3.552, 2.83], [-1.533, 0.891, 4.729], [-3.076, 3.552, 4.731], [-6.148, -1.775, 4.731], [-1.542, 6.216, 4.728], [-3.077, -1.77, 4.729], [-4.613, 0.887, 4.733], [-6.151, 3.551, 4.726], [-6.145, -3.551, 5.349], [-1.536, 4.439, 5.343], [-4.613, -0.888, 5.356], [-6.156, 1.774, 5.342], [-1.54, -0.883, 5.349], [-3.071, 1.773, 5.347], [-4.617, 4.446, 5.34], [-4.622, 4.452, 7.232], [-1.53, 4.44, 7.236], [-6.161, 1.774, 7.237], [-1.545, -0.881, 7.251], [-3.066, 1.772, 7.246], [-6.139, -3.552, 7.251], [-4.615, -0.889, 7.266], [-3.072, 5.324, 7.845], [-4.615, 2.671, 7.816], [-1.544, 7.993, 7.866], [-6.151, 0.002, 7.876], [-1.52, 2.668, 7.859], [-3.084, -0.003, 7.891], [-4.616, -2.659, 7.897], [-3.069, 5.315, 9.723], [-4.614, 2.675, 9.685], [-6.15, 0.015, 9.792], [-1.555, 7.986, 9.791], [-1.501, 2.674, 9.76], [-3.096, -0.003, 9.837], [-4.624, -2.657, 9.862], [-6.133, 1.801, 10.332], [-1.551, -0.924, 10.397], [-4.587, 4.426, 10.358], [-1.536, 4.454, 10.43], [-3.071, 1.814, 10.309], [-6.169, -3.575, 10.45], [-4.653, -0.867, 10.511], [-5.886, 2.35, 12.637], [-1.686, -1.502, 12.679], [-4.449, 4.358, 12.668], [-1.657, 4.477, 12.754], [-2.992, 2.335, 12.582], [-5.322, -0.87, 12.956], [-6.159, -3.992, 12.955], [-4.687, -2.714, 14.547], [-5.567, 1.104, 14.712], [-1.436, -0.1, 14.669], [-2.251, 3.864, 15.142], [-3.152, 1.561, 15.301], [-6.39, -2.128, 16.275], [-5.798, 3.227, 16.02], [-3.054, -1.455, 15.979], [-3.189, 4.938, 17.087], [-5.797, 0.085, 16.953], [-0.315, 0.124, 16.899], [-3.089, 1.644, 17.774], [-4.627, 3.425, 18.378], [-1.531, 6.129, 18.417], [-3.838, -0.578, 18.36], [-0.778, 2.087, 18.424], [-4.61, -2.792, 19.01], [-1.912, -1.168, 19.855], [-1.223, 4.102, 19.836], [-6.102, 2.049, 19.817], [-4.624, 0.329, 20.604], [-1.205, 0.976, 20.641], [-3.449, 3.69, 20.646], [-4.587, -2.807, 21.442], [-6.145, -1.077, 22.003], [-3.136, 1.687, 22.071], [-6.907, 2.982, 22.014], [-3.861, 5.707, 22.13]]}, "structure_relaxed_in_r2scan": {"lattice_angstrom": [[-1.538, 7.991, 0.0], [-6.152, -5.327, 0.0], [-1.525, -1.006, 37.581]], "species": ["As", "As", "As", "As", "As", "As", "As", "As", "Pd", "Pd", "Pd", "Pd", "Pd", "Pd", "Si", "Si", "Si", "Si", "Si", "Si", "Si", "C", "C", "C", "C", "C", "C", "C", "Si", "Si", "Si", "Si", "Si", "Si", "Si", "C", "C", "C", "C", "C", "C", "C", "Si", "Si", "Si", "Si", "Si", "Si", "Si", "C", "C", "C", "C", "C", "C", "C", "Si", "Si", "Si", "Si", "Si", "Si", "Si", "C", "C", "C", "C", "C", "C", "C", "Si", "Si", "Si", "Si", "Si", "Si", "Si", "C", "C", "C", "C", "C", "C", "C", "Si", "Si", "Si", "Si", "Si", "Si", "Si", "C", "C", "C", "C", "C", "C", "C", "Si", "Si", "Si", "Si", "Si", "Si", "Si", "C", "C", "C", "C", "C", "C", "C", "Si", "Si", "Si", "Si", "Si", "Si", "Si", "C", "C", "C", "C", "C", "C", "C", "Si", "Si", "Si", "Si", "Si", "Si", "Si", "As", "As", "Pd", "Pd", "As", "As", "As", "Pd", "Pd", "Pd", "As", "As", "As", "As", "As", "As", "As", "As", "As", "Pd", "Pd", "Pd", "Pd", "As", "As", "As", "As", "As", "As", "As", "As", "Pd", "Pd", "Pd", "Pd"], "cartesian_positions_angstrom": [[-6.14, 1.736, -14.942], [-3.451, 3.475, -14.038], [-1.194, 0.762, -13.911], [-6.166, -1.362, -13.878], [-5.105, -3.476, -13.478], [-3.704, -0.104, -13.281], [-2.924, 5.712, -13.018], [-5.118, 1.812, -12.7], [-3.344, -1.648, -11.372], [-3.072, 3.199, -11.292], [-7.29, 1.081, -11.223], [-6.285, -1.635, -11.154], [-1.585, 0.714, -11.141], [-6.011, 3.657, -11.126], [-1.527, -1.203, -9.766], [-1.804, 4.601, -9.772], [-6.184, -3.525, -9.804], [-4.69, -0.604, -9.74], [-4.325, 4.594, -9.761], [-3.315, 1.525, -9.703], [-5.748, 1.803, -9.66], [-6.153, -3.549, -7.921], [-1.533, -0.901, -7.885], [-1.543, 4.445, -7.89], [-4.592, 4.449, -7.883], [-4.621, -0.875, -7.866], [-3.074, 1.755, -7.842], [-6.121, 1.784, -7.826], [-6.161, -1.772, -7.274], [-6.138, 3.569, -7.267], [-1.53, 0.875, -7.267], [-3.072, -1.772, -7.245], [-1.53, 6.216, -7.245], [-3.069, 3.547, -7.241], [-4.603, 0.885, -7.172], [-1.528, 0.886, -5.362], [-3.073, 3.55, -5.348], [-6.154, -1.776, -5.366], [-1.534, 6.217, -5.35], [-3.077, -1.772, -5.35], [-4.609, 0.886, -5.309], [-6.15, 3.562, -5.362], [-6.149, -3.549, -4.729], [-1.536, 4.439, -4.726], [-4.616, -0.894, -4.718], [-6.153, 1.784, -4.721], [-1.535, -0.886, -4.726], [-3.064, 1.775, -4.718], [-4.612, 4.442, -4.726], [-6.152, -3.552, -2.836], [-1.538, 4.44, -2.836], [-4.614, -0.888, -2.836], [-6.152, 1.776, -2.836], [-1.538, -0.888, -2.836], [-3.076, 1.776, -2.836], [-4.614, 4.44, -2.836], [-4.614, -2.664, -2.205], [-6.152, 0.0, -2.205], [-3.076, 0.0, -2.205], [-4.614, 2.664, -2.205], [0.0, 0.0, -2.205], [-1.538, 2.664, -2.205], [-3.076, 5.327, -2.205], [-4.614, -2.664, -0.312], [-6.152, 0.0, -0.312], [-3.076, 0.0, -0.312], [-4.614, 2.664, -0.312], [0.0, 0.0, -0.312], [-1.538, 2.664, -0.312], [-3.076, 5.327, -0.312], [-6.152, -3.552, 0.312], [-1.538, 4.44, 0.312], [-4.614, -0.888, 0.312], [-6.152, 1.776, 0.312], [-1.538, -0.888, 0.312], [-3.076, 1.776, 0.312], [-4.614, 4.44, 0.312], [-6.152, -3.552, 2.199], [-1.538, 4.44, 2.199], [-4.614, -0.888, 2.199], [-6.152, 1.776, 2.199], [-1.538, -0.888, 2.199], [-3.076, 1.776, 2.199], [-4.614, 4.44, 2.199], [-1.538, 0.888, 2.83], [-3.076, 3.552, 2.83], [-6.152, -1.776, 2.83], [-1.538, 6.215, 2.83], [-3.076, -1.776, 2.83], [-4.614, 0.888, 2.83], [-6.152, 3.552, 2.83], [-1.534, 0.89, 4.724], [-3.076, 3.552, 4.728], [-6.148, -1.775, 4.726], [-1.542, 6.216, 4.723], [-3.077, -1.771, 4.724], [-4.613, 0.888, 4.729], [-6.151, 3.551, 4.721], [-6.146, -3.551, 5.349], [-1.535, 4.44, 5.345], [-4.612, -0.888, 5.356], [-6.156, 1.775, 5.342], [-1.541, -0.883, 5.35], [-3.071, 1.773, 5.349], [-4.618, 4.445, 5.342], [-4.62, 4.451, 7.226], [-1.53, 4.443, 7.23], [-6.16, 1.777, 7.227], [-1.544, -0.882, 7.242], [-3.067, 1.774, 7.24], [-6.142, -3.55, 7.242], [-4.614, -0.887, 7.256], [-3.072, 5.325, 7.848], [-4.615, 2.671, 7.824], [-1.544, 7.994, 7.869], [-6.15, 0.007, 7.874], [-1.521, 2.671, 7.863], [-3.084, -0.002, 7.893], [-4.613, -2.659, 7.895], [-3.071, 5.32, 9.718], [-4.616, 2.676, 9.689], [-6.149, 0.02, 9.778], [-1.552, 7.99, 9.779], [-1.51, 2.68, 9.755], [-3.092, -0.003, 9.83], [-4.617, -2.66, 9.839], [-6.135, 1.805, 10.341], [-1.546, -0.926, 10.399], [-4.584, 4.43, 10.375], [-1.537, 4.466, 10.429], [-3.076, 1.814, 10.315], [-6.166, -3.564, 10.427], [-4.656, -0.876, 10.493], [-5.944, 2.374, 12.658], [-1.696, -1.48, 12.693], [-4.427, 4.34, 12.691], [-1.65, 4.495, 12.759], [-2.981, 2.345, 12.593], [-5.308, -0.89, 12.924], [-6.166, -3.911, 12.89], [-4.672, -2.713, 14.521], [-5.566, 1.094, 14.718], [-1.393, -0.109, 14.731], [-2.228, 3.853, 15.161], [-3.145, 1.54, 15.278], [-6.368, -2.132, 16.299], [-5.811, 3.217, 16.033], [-3.057, -1.458, 15.997], [-3.206, 4.927, 17.099], [-5.795, 0.092, 16.983], [-0.313, 0.098, 16.941], [-3.1, 1.626, 17.755], [-4.648, 3.402, 18.381], [-1.537, 6.106, 18.434], [-3.831, -0.594, 18.378], [-0.795, 2.07, 18.439], [-4.622, -2.797, 19.006], [-1.913, -1.198, 19.898], [-1.256, 4.073, 19.838], [-6.114, 2.03, 19.822], [-4.629, 0.322, 20.616], [-1.229, 0.953, 20.664], [-3.476, 3.658, 20.66], [-4.586, -2.831, 21.414], [-6.16, -1.098, 21.97], [-3.146, 1.668, 22.102], [-6.917, 2.971, 22.014], [-3.881, 5.68, 22.184]]}}, {"contact_face": "(111)", "contact_strains_percent": [-4.5, -4.5], "area_angstrom2": 57.4, "formula": "C63As30Pd17Si70", "electron_barrier_eV": 0.72, "hole_barrier_eV": 2.42, "interface_energy_J_per_m2": 1.64, "rough_electron_barrier_at_the_opposite_face_eV": 1.43, "k_mesh": [4, 4, 1], "largest_force_eV_per_angstrom": 0.092, "relaxation_settled": true, "thickest_mixed_layer_angstrom": 0.0, "contact_atoms": 47, "contact_atoms_over_3.6_angstrom_from_the_semiconductors": 33, "structure_from_the_learned_potential": {"lattice_angstrom": [[-1.538, -7.991, 0.0], [6.152, -5.327, 0.0], [-1.714, -2.52, 39.615]], "species": ["As", "As", "As", "As", "As", "As", "Pd", "Pd", "Pd", "Pd", "Pd", "Si", "Si", "Si", "Si", "Si", "Si", "Si", "C", "C", "C", "C", "C", "C", "C", "Si", "Si", "Si", "Si", "Si", "Si", "Si", "C", "C", "C", "C", "C", "C", "C", "Si", "Si", "Si", "Si", "Si", "Si", "Si", "C", "C", "C", "C", "C", "C", "C", "Si", "Si", "Si", "Si", "Si", "Si", "Si", "C", "C", "C", "C", "C", "C", "C", "Si", "Si", "Si", "Si", "Si", "Si", "Si", "C", "C", "C", "C", "C", "C", "C", "Si", "Si", "Si", "Si", "Si", "Si", "Si", "C", "C", "C", "C", "C", "C", "C", "Si", "Si", "Si", "Si", "Si", "Si", "Si", "C", "C", "C", "C", "C", "C", "C", "Si", "Si", "Si", "Si", "Si", "Si", "Si", "C", "C", "C", "C", "C", "C", "C", "Si", "Si", "Si", "Si", "Si", "Si", "Si", "C", "C", "C", "C", "C", "C", "C", "Si", "Si", "Si", "Si", "Si", "Si", "Si", "As", "As", "As", "As", "As", "As", "Pd", "Pd", "Pd", "Pd", "As", "As", "As", "As", "As", "As", "As", "As", "As", "Pd", "Pd", "Pd", "Pd", "As", "As", "As", "As", "As", "As", "As", "As", "Pd", "Pd", "Pd", "Pd", "As"], "cartesian_positions_angstrom": [[1.433, -6.713, -16.082], [0.48, -3.399, -16.079], [4.24, -11.213, -16.08], [-0.082, -8.368, -15.198], [2.672, -3.885, -15.2], [3.561, -9.074, -15.195], [4.613, -6.214, -13.934], [1.538, -9.773, -13.767], [1.748, -5.852, -13.704], [-0.429, -3.55, -13.703], [4.831, -11.918, -13.702], [1.942, -7.92, -12.331], [1.267, -2.358, -12.33], [2.942, -11.048, -12.33], [-0.001, -5.328, -12.272], [3.343, -5.147, -12.191], [6.174, -5.661, -12.189], [4.318, -7.846, -12.189], [1.546, -7.989, -10.443], [1.527, -2.662, -10.442], [3.075, -10.668, -10.442], [-0.002, -5.33, -10.408], [3.09, -5.34, -10.34], [4.613, -7.974, -10.338], [6.134, -5.339, -10.339], [0.012, -8.88, -9.78], [3.066, -3.544, -9.781], [3.07, -8.894, -9.781], [1.545, -6.227, -9.778], [4.6, -11.547, -9.778], [0.003, -3.542, -9.777], [4.612, -6.217, -9.694], [0.008, -8.881, -7.887], [3.069, -3.546, -7.887], [3.071, -8.89, -7.887], [0.004, -3.554, -7.888], [1.534, -6.222, -7.888], [4.611, -11.54, -7.888], [4.612, -6.217, -7.832], [4.614, -9.767, -7.248], [-0.002, -7.106, -7.248], [1.538, -4.443, -7.248], [1.538, -9.769, -7.24], [4.609, -4.433, -7.236], [3.07, -7.113, -7.236], [0.008, -1.779, -7.236], [1.539, -4.442, -5.354], [0.005, -1.778, -5.347], [4.614, -4.435, -5.348], [1.538, -9.768, -5.349], [-0.001, -7.104, -5.354], [4.615, -9.766, -5.354], [3.072, -7.107, -5.347], [3.075, -3.552, -4.722], [0.001, -8.879, -4.722], [4.614, -11.542, -4.723], [3.076, -8.881, -4.722], [1.536, -6.217, -4.723], [0.001, -3.553, -4.723], [4.614, -6.216, -4.725], [3.076, -3.552, -2.836], [0.0, -8.879, -2.836], [4.614, -11.543, -2.836], [3.076, -8.879, -2.836], [1.538, -6.215, -2.836], [0.0, -3.552, -2.836], [4.614, -6.215, -2.836], [3.076, -10.655, -2.205], [1.538, -7.991, -2.205], [0.0, -5.327, -2.205], [4.614, -7.991, -2.205], [3.076, -5.327, -2.205], [1.538, -2.664, -2.205], [0.0, 0.0, -2.205], [3.076, -10.655, -0.312], [1.538, -7.991, -0.312], [0.0, -5.327, -0.312], [4.614, -7.991, -0.312], [3.076, -5.327, -0.312], [1.538, -2.664, -0.312], [0.0, 0.0, -0.312], [3.076, -3.552, 0.312], [0.0, -8.879, 0.312], [4.614, -11.543, 0.312], [3.076, -8.879, 0.312], [1.538, -6.215, 0.312], [0.0, -3.552, 0.312], [4.614, -6.215, 0.312], [3.076, -3.552, 2.199], [0.0, -8.879, 2.199], [4.614, -11.543, 2.199], [3.076, -8.879, 2.199], [1.538, -6.215, 2.199], [0.0, -3.552, 2.199], [4.614, -6.215, 2.199], [1.538, -4.44, 2.83], [0.0, -1.776, 2.83], [4.614, -4.44, 2.83], [1.538, -9.767, 2.83], [0.0, -7.103, 2.83], [4.614, -9.767, 2.83], [3.076, -7.103, 2.83], [1.544, -4.44, 4.73], [-0.001, -1.771, 4.733], [4.615, -4.436, 4.731], [1.533, -9.767, 4.735], [0.0, -7.1, 4.738], [4.612, -9.769, 4.733], [3.078, -7.104, 4.733], [3.08, -3.553, 5.35], [-0.003, -8.874, 5.35], [4.611, -11.543, 5.353], [3.07, -8.882, 5.34], [1.543, -6.215, 5.346], [0.005, -3.553, 5.33], [4.612, -6.207, 5.344], [0.012, -3.557, 7.22], [3.069, -8.881, 7.24], [4.61, -6.202, 7.251], [1.546, -6.213, 7.252], [3.082, -3.554, 7.262], [-0.004, -8.873, 7.262], [4.607, -11.543, 7.268], [4.622, -7.992, 7.797], [1.544, -2.665, 7.852], [0.005, -5.33, 7.847], [1.538, -7.984, 7.867], [3.07, -10.646, 7.882], [3.07, -5.325, 7.891], [6.146, -5.328, 7.885], [4.645, -7.998, 9.663], [1.552, -2.672, 9.755], [-0.001, -5.332, 9.749], [1.538, -7.976, 9.794], [3.06, -5.332, 9.852], [3.059, -10.63, 9.832], [6.139, -5.333, 9.849], [0.012, -3.554, 10.306], [4.592, -6.272, 10.375], [0.022, -8.898, 10.401], [3.113, -8.815, 10.355], [4.607, -11.517, 10.383], [3.06, -3.546, 10.463], [1.492, -6.213, 10.457], [3.735, -7.623, 12.42], [4.865, -11.171, 12.681], [1.47, -1.352, 12.715], [-0.248, -3.5, 12.682], [3.031, -3.239, 12.858], [1.088, -6.362, 12.936], [1.395, -4.343, 14.58], [3.656, -11.02, 14.839], [0.603, -8.261, 14.877], [4.445, -6.983, 15.038], [5.971, -5.22, 15.476], [2.918, -8.749, 14.569], [2.848, -5.569, 16.214], [-0.483, -4.982, 16.167], [1.725, -2.373, 16.18], [2.438, -10.734, 17.002], [1.404, -7.335, 17.041], [4.881, -8.204, 17.096], [5.984, -5.185, 17.89], [3.657, -4.746, 18.487], [0.622, -2.093, 18.499], [-0.172, -6.059, 18.495], [2.897, -8.754, 18.468], [1.369, -4.302, 19.15], [4.391, -10.087, 19.931], [0.996, -9.362, 19.933], [3.315, -6.779, 19.916], [5.539, -7.195, 20.689], [4.452, -3.808, 20.696], [0.246, -7.226, 20.695], [1.366, -4.3, 21.591], [5.172, -9.184, 22.169], [2.154, -6.554, 22.17], [2.922, -2.491, 22.176], [5.975, -5.188, 22.057], [2.904, -8.738, 23.108]]}, "structure_relaxed_in_r2scan": {"lattice_angstrom": [[-1.538, -7.991, 0.0], [6.152, -5.327, 0.0], [-1.747, -2.546, 39.638]], "species": ["As", "As", "As", "As", "As", "As", "Pd", "Pd", "Pd", "Pd", "Pd", "Si", "Si", "Si", "Si", "Si", "Si", "Si", "C", "C", "C", "C", "C", "C", "C", "Si", "Si", "Si", "Si", "Si", "Si", "Si", "C", "C", "C", "C", "C", "C", "C", "Si", "Si", "Si", "Si", "Si", "Si", "Si", "C", "C", "C", "C", "C", "C", "C", "Si", "Si", "Si", "Si", "Si", "Si", "Si", "C", "C", "C", "C", "C", "C", "C", "Si", "Si", "Si", "Si", "Si", "Si", "Si", "C", "C", "C", "C", "C", "C", "C", "Si", "Si", "Si", "Si", "Si", "Si", "Si", "C", "C", "C", "C", "C", "C", "C", "Si", "Si", "Si", "Si", "Si", "Si", "Si", "C", "C", "C", "C", "C", "C", "C", "Si", "Si", "Si", "Si", "Si", "Si", "Si", "C", "C", "C", "C", "C", "C", "C", "Si", "Si", "Si", "Si", "Si", "Si", "Si", "C", "C", "C", "C", "C", "C", "C", "Si", "Si", "Si", "Si", "Si", "Si", "Si", "As", "As", "As", "As", "As", "As", "Pd", "Pd", "Pd", "Pd", "As", "As", "As", "As", "As", "As", "As", "As", "As", "Pd", "Pd", "Pd", "Pd", "As", "As", "As", "As", "As", "As", "As", "As", "Pd", "Pd", "Pd", "Pd", "As"], "cartesian_positions_angstrom": [[1.422, -6.754, -16.078], [0.547, -3.451, -16.069], [4.263, -11.178, -16.09], [-0.095, -8.393, -15.23], [2.744, -3.888, -15.227], [3.578, -9.06, -15.226], [4.602, -6.209, -13.828], [1.552, -9.773, -13.805], [1.747, -5.88, -13.712], [-0.4, -3.504, -13.706], [4.809, -11.915, -13.708], [1.934, -7.955, -12.337], [1.323, -2.328, -12.335], [2.906, -11.036, -12.334], [-0.001, -5.316, -12.292], [3.282, -5.106, -12.173], [6.229, -5.645, -12.176], [4.299, -7.901, -12.175], [1.541, -7.988, -10.433], [1.529, -2.659, -10.432], [3.072, -10.667, -10.434], [-0.003, -5.33, -10.421], [3.088, -5.338, -10.327], [4.607, -7.974, -10.329], [6.132, -5.342, -10.33], [0.008, -8.881, -9.774], [3.068, -3.543, -9.773], [3.065, -8.89, -9.776], [1.541, -6.227, -9.782], [4.599, -11.546, -9.785], [0.002, -3.541, -9.786], [4.61, -6.217, -9.694], [0.008, -8.879, -7.877], [3.07, -3.544, -7.877], [3.069, -8.888, -7.878], [0.004, -3.554, -7.887], [1.532, -6.22, -7.885], [4.611, -11.538, -7.886], [4.612, -6.216, -7.829], [4.614, -9.766, -7.252], [-0.004, -7.103, -7.25], [1.537, -4.443, -7.251], [1.536, -9.767, -7.238], [4.611, -4.431, -7.24], [3.068, -7.11, -7.24], [0.007, -1.779, -7.24], [1.538, -4.442, -5.351], [0.004, -1.778, -5.346], [4.613, -4.435, -5.346], [1.537, -9.767, -5.344], [-0.003, -7.103, -5.351], [4.615, -9.765, -5.352], [3.071, -7.106, -5.346], [3.074, -3.552, -4.725], [0.0, -8.879, -4.725], [4.613, -11.541, -4.726], [3.076, -8.88, -4.725], [1.535, -6.216, -4.726], [0.001, -3.553, -4.726], [4.613, -6.216, -4.729], [3.076, -3.552, -2.836], [0.0, -8.879, -2.836], [4.614, -11.543, -2.836], [3.076, -8.879, -2.836], [1.538, -6.215, -2.836], [0.0, -3.552, -2.836], [4.614, -6.215, -2.836], [3.076, -10.655, -2.205], [1.538, -7.991, -2.205], [0.0, -5.327, -2.205], [4.614, -7.991, -2.205], [3.076, -5.327, -2.205], [1.538, -2.664, -2.205], [0.0, 0.0, -2.205], [3.076, -10.655, -0.312], [1.538, -7.991, -0.312], [0.0, -5.327, -0.312], [4.614, -7.991, -0.312], [3.076, -5.327, -0.312], [1.538, -2.664, -0.312], [0.0, 0.0, -0.312], [3.076, -3.552, 0.312], [0.0, -8.879, 0.312], [4.614, -11.543, 0.312], [3.076, -8.879, 0.312], [1.538, -6.215, 0.312], [0.0, -3.552, 0.312], [4.614, -6.215, 0.312], [3.076, -3.552, 2.199], [0.0, -8.879, 2.199], [4.614, -11.543, 2.199], [3.076, -8.879, 2.199], [1.538, -6.215, 2.199], [0.0, -3.552, 2.199], [4.614, -6.215, 2.199], [1.538, -4.44, 2.83], [0.0, -1.776, 2.83], [4.614, -4.44, 2.83], [1.538, -9.767, 2.83], [0.0, -7.103, 2.83], [4.614, -9.767, 2.83], [3.076, -7.103, 2.83], [1.545, -4.434, 4.724], [-0.0, -1.766, 4.727], [4.614, -4.43, 4.727], [1.532, -9.76, 4.73], [-0.002, -7.094, 4.735], [4.612, -9.762, 4.729], [3.078, -7.097, 4.728], [3.08, -3.544, 5.352], [-0.004, -8.868, 5.354], [4.608, -11.535, 5.357], [3.07, -8.874, 5.343], [1.542, -6.208, 5.346], [0.006, -3.546, 5.331], [4.614, -6.2, 5.346], [0.013, -3.541, 7.208], [3.068, -8.864, 7.233], [4.613, -6.189, 7.24], [1.542, -6.198, 7.239], [3.084, -3.536, 7.253], [-0.002, -8.859, 7.256], [4.605, -11.529, 7.264], [4.624, -7.978, 7.805], [1.542, -2.651, 7.859], [0.003, -5.311, 7.852], [1.538, -7.966, 7.875], [3.071, -10.624, 7.894], [3.071, -5.31, 7.887], [6.147, -5.315, 7.897], [4.643, -7.975, 9.652], [1.546, -2.651, 9.752], [-0.007, -5.304, 9.737], [1.537, -7.945, 9.785], [3.063, -5.308, 9.813], [3.062, -10.596, 9.841], [6.146, -5.311, 9.851], [-0.002, -3.53, 10.316], [4.585, -6.251, 10.385], [0.033, -8.878, 10.412], [3.116, -8.764, 10.376], [4.613, -11.494, 10.401], [3.061, -3.532, 10.448], [1.494, -6.174, 10.445], [3.764, -7.462, 12.438], [4.888, -11.16, 12.705], [1.544, -1.41, 12.727], [-0.284, -3.468, 12.689], [3.029, -3.369, 12.866], [1.16, -6.292, 12.896], [1.397, -4.388, 14.62], [3.637, -11.092, 14.889], [0.585, -8.338, 14.89], [4.401, -7.103, 15.02], [5.95, -5.314, 15.476], [2.866, -8.862, 14.412], [2.865, -5.649, 16.218], [-0.495, -5.056, 16.176], [1.742, -2.449, 16.207], [2.433, -10.77, 17.032], [1.396, -7.386, 17.034], [4.871, -8.284, 17.091], [5.976, -5.253, 17.888], [3.66, -4.816, 18.502], [0.628, -2.153, 18.499], [-0.185, -6.108, 18.49], [2.887, -8.796, 18.469], [1.363, -4.36, 19.177], [4.371, -10.139, 19.953], [1.0, -9.394, 19.947], [3.324, -6.845, 19.927], [5.54, -7.246, 20.695], [4.444, -3.859, 20.709], [0.239, -7.266, 20.698], [1.355, -4.334, 21.602], [5.14, -9.246, 22.2], [2.161, -6.602, 22.186], [2.908, -2.508, 22.192], [5.976, -5.242, 22.072], [2.892, -8.788, 23.193]]}}], "notes_on_the_results": {"notes": ["the search could add or remove atoms at the chemical potentials given, as if from a reservoir, and the interface energy includes what that gained; had the two crystals been their only source, with pure elements left over, the same cells would give 2.16 J/m², or less if those elements reacted in turn"]}, "run_times": ["structure search with the learned potential PET-MAD, 2 runs (168 to 180 atoms): 585 to 888 s each on 16 vCPUs (AMD EPYC, Intel Xeon).", "r²SCAN relaxation in our DFT code, 2 runs (168 to 180 atoms): 236 to 252 s each on 16 vCPUs (AMD EPYC).", "r²SCAN single point in our DFT code (168 atoms): 482 s on 16 vCPUs (AMD EPYC).", "r²SCAN single point in our DFT code (180 atoms): 208 s on 16 vCPUs (AMD EPYC)."]}